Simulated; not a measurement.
{"material": "amorphous Si₇₂Ti₁₆Al₁₂ oxide", "family": "silicate glasses and oxynitrides", "design": {"base": "Si", "second": "Al", "second_percent": 12, "third": "Ti", "third_percent": 16, "fourth": null, "fourth_percent": 0, "nitrogen": 0}, "nominal_atomic_percent": {"Al": 4.08, "O": 65.99, "Si": 24.49, "Ti": 5.44}, "method": "One cell of this glass, which learned potentials quenched from the melt and DFT then relaxed. One cell's values scatter about the glass's. Springs kept the hot anions from pairing. So fast a quench leaves more disorder than a real glass has, and the composition may really crystallise or unmix. VASP then calculated the cells in r²SCAN+rVV10 at one k-point, without spin. A learned potential proposes how the ions follow a strain or a field, and directions in which it slides are pinned. That can leave one cell's modulus a fifth too high. The moduli are Voigt's averages, an upper bound. Neighbours are counted within 1.32 times the cation's usual distance to its three nearest anions, and their means are over the cations. The mean bond length averages each kind of bond's median. The formation energy is from the elements' crystals and molecules, with no correction. The electrons' responses are plain r²SCAN's. The spectrum is of independent electrons on a finer mesh, with the empty bands raised by HSE06's shift. Tauc's line is fitted where α is 30,000 to 200,000 per cm, and no gap is given where it ends well below the cells' lowest transitions. The index is at 633 nm, from ε∞ in a finite field, with that spectrum's dispersion.", "check_against_measurements": {"summary": "Against measurements on dense films and bulk glasses of oxides and oxynitrides, this method's mean error, and its root-mean-square error in a change, were: density 1% low and 5% (45 cases); Young's modulus 18% low and 21% (29 cases); index 1% high and 3% (34 cases); dielectric constant κ 3% low and 37% (76 cases); Tauc gap 13% low and 23% (31 cases, and 1 with no value). Over amorphous materials of all sorts, they were 1% high and 2% for 50 bond lengths, and 1% high and 13% for 53 coordination numbers. No formation energy or thermal conductivity was compared.", "properties": {"density": {"bar": "met", "least_change_taken_as_resolved": "12%"}, "Young's modulus": {"bar": "missed, with an error in a change of 21% (23% among films), against a bar of 11% and 64% for predicting no change", "least_change_taken_as_resolved": "26%"}, "refractive index": {"bar": "missed, with an error in a change of 4.1% among films, against a bar of 3.5% and 19% for predicting no change", "least_change_taken_as_resolved": "7%"}, "dielectric constant κ": {"bar": "missed, with an error in a change of 37% (45% among films), against a bar of 15% and 90% for predicting no change", "least_change_taken_as_resolved": "57%"}, "Tauc gap": {"bar": "missed, with an error in a change of 23%, against a bar of 9% and 39% for predicting no change", "least_change_taken_as_resolved": "26%"}, "mean bond length": {"bar": "missed, with an error in a change of 2.7% among films, against a bar of 2% and 22% for predicting no change", "least_change_taken_as_resolved": "4%"}, "mean coordination number": {"bar": "missed, with an error in a change of 13% (15% among films), against a bar of 10% and 69% for predicting no change", "least_change_taken_as_resolved": "17%"}}}, "atoms_in_the_cell": {"Al": 4, "O": 64, "Si": 24, "Ti": 5}, "density_g_per_cm3": 2.589, "youngs_modulus_gpa": 75.325, "mean_coordination": 4.091, "mean_bond_length_angstrom": 1.674, "formation_energy_ev_per_atom": -2.993, "static_dielectric_constant": 5.783, "refractive_index": 1.606, "tauc_gap_ev": 4.778, "bulk_modulus_gpa": 44.299, "shear_modulus_gpa": 30.957, "electronic_dielectric_constant": 2.526, "hse06_gap_between_levels_at_gamma_ev": 4.568, "failures": [], "structure_from_the_learned_potential": {"cubic_cell_side_angstrom": 10.96, "positions_angstrom": {"Al": [[10.497, 5.905, 9.035], [2.153, 10.07, 4.057], [5.753, 6.781, 4.559], [2.915, 4.598, 3.972]], "O": [[7.796, 10.045, 7.33], [3.786, 10.681, 4.158], [2.444, 8.363, 4.165], [1.764, 5.917, 4.756], [0.706, 6.528, 10.268], [6.691, 2.669, 1.751], [4.325, 3.34, 1.096], [7.291, 7.408, 0.661], [4.731, 1.178, 6.071], [9.001, 7.101, 5.879], [0.86, 6.08, 2.333], [3.924, 3.556, 4.897], [10.746, 7.771, 4.07], [2.313, 7.738, 6.685], [8.737, 9.454, 4.852], [1.147, 10.878, 5.295], [8.59, 9.015, 9.766], [4.096, 6.397, 5.008], [8.214, 0.908, 5.459], [0.468, 10.407, 8.955], [3.418, 5.385, 2.494], [8.842, 2.264, 0.501], [5.184, 0.877, 0.501], [6.219, 10.19, 5.172], [1.69, 3.539, 3.292], [8.304, 7.384, 3.269], [6.279, 3.214, 6.085], [10.549, 2.05, 4.891], [5.962, 5.358, 7.919], [6.45, 10.515, 9.599], [10.344, 3.887, 1.913], [10.484, 4.385, 9.988], [7.481, 10.593, 1.035], [2.662, 0.972, 8.619], [4.862, 6.497, 0.598], [6.267, 7.408, 6.163], [9.031, 1.339, 2.867], [6.695, 7.624, 8.909], [4.097, 9.681, 6.632], [1.49, 3.843, 0.509], [5.976, 3.024, 10.072], [6.629, 5.284, 4.425], [10.307, 5.283, 4.618], [9.682, 6.863, 1.103], [8.465, 4.556, 6.33], [8.937, 0.498, 9.239], [2.796, 9.303, 8.886], [5.322, 9.154, 0.717], [10.661, 5.661, 7.342], [2.082, 10.84, 0.008], [5.731, 7.542, 2.914], [1.788, 3.471, 8.8], [10.577, 1.157, 7.258], [0.863, 1.633, 1.652], [4.394, 7.449, 8.072], [1.798, 2.24, 6.425], [10.473, 10.61, 0.792], [7.91, 5.081, 1.839], [8.182, 3.2, 4.159], [1.482, 10.209, 2.496], [0.134, 1.849, 9.843], [3.845, 4.827, 9.8], [4.021, 3.08, 7.527], [8.904, 6.397, 9.512]], "Si": [[5.574, 2.453, 0.601], [6.067, 10.516, 0.236], [7.9, 10.235, 8.929], [9.192, 7.954, 4.522], [2.735, 7.228, 5.196], [3.389, 8.58, 7.576], [7.316, 4.148, 5.263], [0.736, 3.335, 10.016], [0.403, 6.273, 3.859], [9.039, 1.803, 4.425], [4.678, 10.641, 5.454], [10.478, 0.745, 8.808], [5.629, 7.689, 1.335], [8.293, 6.632, 1.843], [9.658, 5.625, 6.101], [4.736, 2.762, 5.974], [5.874, 6.973, 7.654], [0.578, 1.254, 5.925], [7.71, 10.349, 5.737], [1.037, 0.066, 1.249], [7.929, 7.552, 9.911], [2.024, 10.614, 9.378], [0.864, 3.182, 2.005], [2.517, 2.382, 7.853]], "Ti": [[0.044, 5.701, 0.73], [3.763, 5.028, 0.835], [8.386, 3.296, 1.978], [8.995, 0.608, 1.136], [5.085, 4.118, 8.888]]}}, "structure_relaxed_by_dft": {"cubic_cell_side_angstrom": 10.946, "positions_angstrom": {"Al": [[10.492, 5.88, 9.035], [2.129, 10.044, 4.057], [5.77, 6.782, 4.564], [2.925, 4.577, 3.955]], "O": [[7.762, 10.06, 7.316], [3.755, 10.675, 4.141], [2.436, 8.343, 4.187], [1.788, 5.885, 4.756], [0.727, 6.498, 10.263], [6.668, 2.687, 1.765], [4.288, 3.364, 1.108], [7.304, 7.432, 0.668], [4.713, 1.16, 6.075], [9.009, 7.056, 5.897], [0.884, 6.056, 2.344], [3.934, 3.551, 4.894], [10.746, 7.741, 4.091], [2.296, 7.699, 6.703], [8.726, 9.415, 4.877], [1.134, 10.843, 5.306], [8.56, 9.04, 9.749], [4.122, 6.409, 5.037], [8.194, 0.896, 5.406], [0.463, 10.413, 8.923], [3.444, 5.416, 2.508], [8.82, 2.299, 0.473], [5.141, 0.897, 0.517], [6.196, 10.166, 5.144], [1.713, 3.517, 3.269], [8.306, 7.363, 3.283], [6.287, 3.18, 6.062], [10.539, 2.033, 4.849], [5.968, 5.347, 7.892], [6.404, 10.53, 9.577], [10.338, 3.891, 1.917], [10.458, 4.378, 10.001], [7.456, 10.616, 1.012], [2.661, 0.987, 8.616], [4.891, 6.5, 0.575], [6.294, 7.42, 6.16], [9.012, 1.341, 2.816], [6.687, 7.604, 8.916], [4.071, 9.647, 6.597], [1.49, 3.801, 0.507], [5.968, 3.032, 10.077], [6.646, 5.286, 4.434], [10.318, 5.246, 4.621], [9.704, 6.881, 1.118], [8.477, 4.508, 6.33], [8.906, 0.525, 9.229], [2.799, 9.303, 8.878], [5.306, 9.157, 0.716], [10.675, 5.61, 7.35], [2.07, 10.835, 0.012], [5.741, 7.537, 2.916], [1.771, 3.48, 8.782], [10.538, 1.173, 7.235], [0.813, 1.604, 1.661], [4.4, 7.443, 8.06], [1.786, 2.238, 6.411], [10.447, 10.574, 0.749], [7.901, 5.096, 1.799], [8.183, 3.201, 4.131], [1.437, 10.164, 2.502], [0.122, 1.846, 9.832], [3.844, 4.828, 9.787], [4.018, 3.072, 7.519], [8.924, 6.424, 9.521]], "Si": [[5.542, 2.475, 0.619], [6.031, 10.53, 0.233], [7.86, 10.254, 8.912], [9.189, 7.919, 4.545], [2.743, 7.205, 5.213], [3.377, 8.561, 7.571], [7.324, 4.13, 5.254], [0.726, 3.329, 10.006], [0.423, 6.247, 3.87], [9.025, 1.792, 4.379], [4.656, 10.62, 5.434], [10.447, 0.758, 8.786], [5.638, 7.697, 1.336], [8.305, 6.642, 1.841], [9.67, 5.578, 6.11], [4.737, 2.746, 5.972], [5.881, 6.966, 7.646], [0.566, 1.25, 5.909], [7.685, 10.33, 5.718], [1.011, 0.038, 1.248], [7.929, 7.567, 9.906], [2.018, 10.611, 9.366], [0.861, 3.156, 2.0], [2.51, 2.392, 7.838]], "Ti": [[0.063, 5.695, 0.749], [3.758, 5.07, 0.837], [8.368, 3.308, 1.958], [8.985, 0.625, 1.08], [5.087, 4.114, 8.878]]}}, "run_times": ["melt and quench on the learned potential PET-MAD-S 1.6 (with VASP's single points, to correct its pressure), 6 runs (97 to 100 atoms): 7,758 to 8,314 s each on 4 vCPUs (AMD EPYC).", "r²SCAN+rVV10 relaxation in VASP, 6 runs (97 to 100 atoms): 368 to 2,420 s each on 16 vCPUs (AMD EPYC, Intel Xeon).", "r²SCAN response to a field in VASP, 4 runs (97 to 100 atoms): 1,287 to 2,183 s each on 16 vCPUs (AMD EPYC).", "r²SCAN+rVV10 force constants in VASP, 4 runs (97 to 100 atoms): 740 to 1,222 s each on 16 vCPUs (AMD EPYC, Intel Xeon).", "r²SCAN+rVV10 elastic constants in VASP, 4 runs (97 to 100 atoms): 737 to 1,630 s each on 16 vCPUs (AMD EPYC, Intel Xeon).", "HSE06 levels in VASP, 4 runs (97 to 100 atoms): 97 to 184 s each on 16 vCPUs (AMD EPYC).", "r²SCAN optical spectrum in VASP, 4 runs (97 to 100 atoms): 381 to 937 s each on 16 vCPUs (AMD EPYC, Intel Xeon).", "r²SCAN response to a field in VASP (again, by damped steps, as the Born charges had missed their sum rule), 3 runs (100 atoms): 1,617 to 2,883 s each on 16 vCPUs (AMD EPYC, Intel Xeon).", "r²SCAN+rVV10 elastic constants in VASP, with no result, 2 runs: 1,397 to 1,668 s each on 16 vCPUs (AMD EPYC)."]}